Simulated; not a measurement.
{"material": "amorphous Hf₆₄Si₂₀Zr₁₆ oxynitride with 12% N", "nominal_atomic_percent": {"Hf": 22.17, "N": 7.84, "O": 57.52, "Si": 6.93, "Zr": 5.54}, "how_its_cells_were_made": "The learned potential PET-MAD-S 1.6 cooled 6 melts of about 102 atoms (starting temperature 4300 to 4500 K) at 94 to 99 K/ps, with its pressure corrected to DFT's, to 45% of their starting temperature, and then to 300 K in a few ps. VASP, in r²SCAN+rVV10 without spin, then relaxed each glass's atoms and volume at 0 K. Springs kept the hot anions from pairing. So fast a quench leaves more disorder than a real glass has, and the composition may really crystallise or unmix.", "cell": "Number 6 of 6. One cell's values scatter about the glass's.", "atoms_in_the_cell": {"Hf": 23, "N": 8, "O": 60, "Si": 7, "Zr": 6}, "structure": {"method": "A learned potential's quench, last relaxed in r²SCAN+rVV10 by our DFT code.", "cubic_cell_side_angstrom": 10.923, "positions_angstrom": {"Hf": [[2.86, 10.21, 0.76], [8.39, 7.45, 6.19], [3.39, 0.37, 8.44], [10.6, 4.8, 5.4], [8.4, 2.35, 10.78], [7.19, 0.02, 6.53], [8.33, 9.51, 3.6], [5.07, 5.42, 6.84], [10.72, 3.87, 1.85], [0.73, 6.98, 0.25], [8.43, 5.98, 2.63], [3.6, 7.19, 9.19], [0.28, 10.16, 6.28], [4.87, 2.19, 5.67], [10.77, 7.44, 8.22], [7.22, 2.28, 2.95], [5.0, 2.11, 0.56], [0.04, 0.09, 9.52], [5.33, 4.89, 3.42], [2.31, 1.24, 3.32], [5.77, 7.95, 4.56], [9.65, 2.04, 7.31], [2.53, 7.01, 5.62]], "N": [[1.75, 4.42, 1.55], [1.75, 5.38, 4.27], [5.72, 7.38, 9.84], [9.31, 0.37, 6.17], [6.3, 6.63, 2.97], [4.96, 0.28, 6.85], [2.09, 10.3, 2.65], [7.31, 9.26, 5.41]], "O": [[8.91, 2.8, 1.79], [7.62, 2.33, 7.51], [4.52, 9.1, 0.78], [0.05, 9.48, 8.34], [1.91, 3.78, 9.91], [10.85, 5.75, 9.59], [4.22, 3.86, 0.18], [4.13, 8.97, 5.07], [2.74, 6.16, 10.85], [9.98, 4.83, 3.53], [7.58, 6.37, 0.73], [9.69, 2.93, 5.41], [2.5, 10.23, 6.78], [3.76, 5.21, 8.57], [3.74, 0.63, 4.67], [7.38, 4.32, 3.18], [10.31, 9.95, 4.14], [5.35, 2.93, 2.5], [8.44, 0.6, 3.27], [3.94, 9.28, 9.0], [5.61, 4.12, 5.27], [1.24, 8.91, 0.7], [3.8, 7.2, 7.17], [8.62, 7.24, 8.29], [3.31, 3.01, 4.25], [3.26, 4.62, 6.28], [6.44, 6.85, 6.2], [8.7, 7.38, 4.09], [1.19, 3.43, 5.95], [3.41, 1.22, 1.48], [0.52, 2.24, 2.96], [4.74, 0.57, 10.05], [0.42, 0.94, 7.72], [0.99, 6.19, 6.82], [7.49, 9.09, 0.21], [9.7, 10.61, 0.16], [6.5, 9.12, 2.83], [9.93, 8.01, 10.41], [5.19, 3.1, 7.5], [6.53, 2.77, 9.89], [9.33, 1.42, 9.3], [8.63, 4.28, 9.77], [10.51, 3.19, 10.82], [7.13, 10.1, 8.33], [10.76, 3.69, 8.13], [10.2, 8.31, 6.41], [1.98, 0.25, 10.03], [9.47, 8.69, 1.96], [10.12, 5.78, 1.26], [1.43, 8.46, 4.85], [6.9, 1.45, 1.07], [3.81, 5.73, 2.38], [6.55, 1.53, 4.88], [2.88, 2.15, 7.74], [6.65, 4.91, 8.25], [1.43, 7.02, 2.29], [1.03, 0.7, 4.94], [1.58, 7.62, 9.25], [4.37, 6.35, 4.82], [9.12, 5.61, 6.27]], "Si": [[10.28, 4.25, 9.59], [2.75, 4.52, 0.16], [2.39, 4.04, 5.05], [3.84, 10.38, 5.81], [9.14, 9.11, 0.4], [6.55, 3.25, 8.33], [2.23, 5.64, 2.64]], "Zr": [[0.74, 8.91, 2.96], [10.12, 1.25, 4.28], [6.06, 7.78, 1.27], [2.13, 3.94, 7.97], [5.84, 9.58, 9.7], [7.48, 6.29, 9.62]]}}, "density": {"method": "The volume that VASP's r²SCAN+rVV10 gave after the learned potential's quench.", "known_error": "It was 4% from the measured density (root mean square) in 45 oxide glasses and dense films.", "g_per_cm3": 7.54}, "thermal_conductivity": {"method": "Calculated by the harmonic theory of Allen and Feldman, in r²SCAN+rVV10 without spin, by our plane-wave PAW DFT code. That relaxed the cell's atoms again at its volume, to 0.003 eV/Å, and found its force constants by perturbation theory, at 500 eV and Γ. They were interpolated to 4×4×4 wavevectors, with the long-ranged forces of the Born charges. A mode's diffusivity sums its couplings to the others by the heat flux, and we gave that sum's delta function a Gaussian's standard deviation of 1.2 meV, which is four spacings of the lower half of the modes. The modes have Bose–Einstein statistics, and the structure is frozen at every temperature. Anharmonicity, the long free paths of sound waves, any electrons' heat and a film's interfaces are left out.", "known_error": "It usually reads low, and it failed its check on films. For about 55 bulk oxide glasses at room temperature, it gave a median 0.8 of the measured value, and 0.65 to 1.1 for eight in ten. About a quarter of those were measured as diffusivities, which we multiplied by our own heat capacities. For 19 oxide and nitride films the median was 0.8 too, but that range was 0.5 to 1.6, and it predicted the changes between one laboratory's films no better than assuming none. In–Zn and In–Ga–Zn oxides read 0.45 to 0.75, and no oxide of Hf or Zr could be checked. Other temperatures are nearly unchecked, and the cold values can be much lower still, as Si₃N₄'s was at 100 K.", "at_300_k_w_per_m_k": 0.778, "along_x_y_and_z_at_300_k_w_per_m_k": [0.764, 0.738, 0.832], "by_temperature_w_per_m_k": {"100 K": 0.386, "150 K": 0.531, "200 K": 0.64, "250 K": 0.72, "300 K": 0.778, "400 K": 0.853, "500 K": 0.895, "600 K": 0.922}}, "dielectric_response": {"method": "Perturbation theory in r²SCAN+rVV10 by our DFT code, on a shifted 2×2×2 mesh, with the ions' part from the harmonic modes at Γ. One soft mode can dominate that part in a cell.", "known_error": "These weren't themselves checked against measurements. In 356 oxide cells both constants were a median 2% above those of a method in VASP, whose static constant erred by about 25% against measured oxides. That one was 1.6 to 1.8 times too high for five of nine films with much La or Zr, and only 0.4 to 0.6 of the four highest measured constants, those of Nb₂O₅, SrTa₂O₆, LaLuO₃ and a bismuth borate.", "electronic_dielectric_constant": 4.32, "static_dielectric_constant": 16.8, "mean_born_charges_e": {"Hf": 4.93, "N": -2.93, "O": -2.39, "Si": 3.5, "Zr": 4.82}}, "run_times": ["r²SCAN+rVV10 relaxation, perturbation theory with a field and Allen–Feldman sums in our DFT code (104 atoms): 814 s on 16 vCPUs (AMD EPYC)."]}